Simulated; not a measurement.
{"formula": "Co2MnTi3(PO4)6", "space_group": "P1", "property": "magnetic ground state among collinear orders", "method": {"name": "r²SCAN+U (U = 2.3 eV on Co, 1.7 eV on Mn and 1.4 eV on Ti)", "program": "dft", "known_error": "On oxides and halides with a U in our tests, it told rightly whether a magnet has a net moment or is an antiferromagnet in 158 of 184, missed measured ordered moments by 0.3 μB on average, and gave an order to 10 of 11 that really have none. Its competing phases and elements may have used any of our builds. Put on one zero, their energies agreed within 0.13 meV per atom in nine of ten, but about one magnetic run in fifty ended in another state."}, "notes": ["The moments are spins alone, and a site's is that within a sphere whose radius is about 0.4 of its atom's shortest bond.", "A label such as Co1 counts that element's sites, in the structure's order.", "In our tests on oxides, the gap in r²SCAN with a U missed measured ones by 0.5 eV on average, and was about as often too wide as too narrow.", "With a U, an order of the d orbitals can distort a crystal far more than it really does."], "caution": "Some of these results are doubtful; see the notes after them.", "values": {"magnetic_order": "antiferromagnetic", "kind_of_order_is_decided_in_this_method": true, "net_moment_μB_per_formula_unit": 0.0, "site_moments_μB": {"Co1": [2.68, -2.68], "Co2": [2.69, -2.69], "Mn": [4.13, -4.13], "O7": [0.03, -0.03], "O2": [0.03, -0.03], "O22": [0.03, -0.03]}, "list_of_orders": [{"order": "the ground state's order (spins opposed in none of the Co1–Mn pairs at 2.91 Å, all of the Co2–Mn pairs at 4.98 Å, all at 5.00 Å and half of the Co1–Co2 pairs at 6.03 Å)", "energy_meV_per_magnetic_atom": -2.3}, {"order": "spins opposed in none of the Co1–Mn pairs at 2.91 Å, none of the Co2–Mn pairs at 4.98 Å, none at 5.00 Å and half of the Co1–Co2 pairs at 6.03 Å", "energy_meV_per_magnetic_atom": -2.0}, {"order": "spins opposed in none of the Co1–Mn pairs at 2.91 Å, all of the Co2–Mn pairs at 4.98 Å, half at 5.00 Å and 2/3 of the Co1–Co2 pairs at 6.03 Å", "energy_meV_per_magnetic_atom": -1.6}, {"order": "Co opposed to Mn (spins opposed in all of the Co1–Mn pairs at 2.91 Å, all of the Co2–Mn pairs at 4.98 Å, all at 5.00 Å and none of the Co1–Co2 pairs at 6.03 Å)", "energy_meV_per_magnetic_atom": -1.4}, {"order": "parallel spins", "energy_meV_per_magnetic_atom": 0}]}, "structure": {"cell": {"a": 8.459, "b": 8.462, "c": 8.462, "alpha": 61.05, "beta": 61.16, "gamma": 61.14}, "sites": [["Co", "1a", 0, 0, 0], ["Co", "1a", 0.5, 0.4993, 0.4979], ["Mn", "1a", 0.1427, 0.1432, 0.1393], ["Ti", "1a", 0.3508, 0.3528, 0.3496], ["Ti", "1a", 0.644, 0.645, 0.6418], ["Ti", "1a", 0.8548, 0.8555, 0.8533], ["P", "1a", 0.0444, 0.4588, 0.7396], ["P", "1a", 0.2443, 0.9481, 0.5457], ["P", "1a", 0.4566, 0.743, 0.0416], ["P", "1a", 0.5473, 0.2454, 0.9457], ["P", "1a", 0.7419, 0.0455, 0.4547], ["P", "1a", 0.9463, 0.5468, 0.2429], ["O", "1a", 0.0008, 0.62, 0.8071], ["O", "1a", 0.0402, 0.2684, 0.8939], ["O", "1a", 0.0844, 0.9426, 0.7424], ["O", "1a", 0.1151, 0.4923, 0.3073], ["O", "1a", 0.1833, 0.9711, 0.3962], ["O", "1a", 0.2422, 0.4437, 0.581], ["O", "1a", 0.2667, 0.8985, 0.0364], ["O", "1a", 0.3087, 0.1167, 0.4918], ["O", "1a", 0.3983, 0.1855, 0.966], ["O", "1a", 0.4056, 0.7518, 0.5766], ["O", "1a", 0.4395, 0.5851, 0.2396], ["O", "1a", 0.492, 0.3094, 0.1148], ["O", "1a", 0.5244, 0.6553, 0.8889], ["O", "1a", 0.5796, 0.4068, 0.7499], ["O", "1a", 0.5841, 0.2437, 0.4387], ["O", "1a", 0.6183, 0.8099, 0.9985], ["O", "1a", 0.6537, 0.8932, 0.5215], ["O", "1a", 0.7433, 0.0846, 0.9421], ["O", "1a", 0.7506, 0.5777, 0.4047], ["O", "1a", 0.809, 0.001, 0.6166], ["O", "1a", 0.8918, 0.5276, 0.6509], ["O", "1a", 0.8964, 0.0419, 0.2642], ["O", "1a", 0.9414, 0.7434, 0.0828], ["O", "1a", 0.9675, 0.398, 0.1825]], "relaxed_in": "r²SCAN+U (U = 2.3 eV on Co, 1.7 eV on Mn and 1.4 eV on Ti)", "starting_structure": "a calculated one from the Materials Project"}, "ground_state": {"method": "r²SCAN+U", "program": "dft", "energy_above_hull_meV_per_atom": 29}, "notes_on_the_results": {"notes": ["By their coarse meshes of k-points, the list's energies can be several meV off.", "The crystal's structure is within 0.1 Å of space group R3.", "The crystal's relaxation began in space group R3 with 36 atoms in the primitive cell, and didn't keep that symmetry.", "Spins are parallel out to 2.91 Å, and opposed in all of the Co2–Mn pairs at 4.98 Å and in all at 5.00 Å. The spins form (1 1 −1) layers 1.6 to 2.1 Å apart, two up and two down.", "This is the lowest state found from 31 collinear starts. The list's distances and energies, per Co or Mn atom, are from rougher runs with fewer k-points, on the structure relaxed from parallel spins. With the two compared states relaxed and with the full k-points, this state lies 2.3 meV per Co or Mn atom below parallel spins. The list leaves out further states, from −1.5 up.", "The electrons with a U may settle in several states, and this is the lowest that a search found in this cell. The orbitals with a U have less symmetry than the starting structure, and the atoms were free to follow. A run that starts from free atoms' orbitals, with high parallel spins, ends instead in a metal. That lies 55 meV per atom above the lowest state that a search of the orbitals finds, with both on a starting guess that a learned potential had relaxed and DFT hadn't."]}}